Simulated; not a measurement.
{"material": "amorphous Zr₅₄Ni₄₆", "nominal_atomic_percent": {"Ni": 46.0, "Zr": 54.0}, "how_its_cells_were_made": "The learned potential PET-MAD-S 1.6 cooled 6 melts of about 100 atoms (starting temperature 1700 to 2100 K) at 14 to 16 K/ps, with its pressure corrected to DFT's, to 45% of their starting temperature, and then to 300 K in a few ps. VASP, in r²SCAN at one k-point, without spin, then relaxed each glass's atoms and volume at 0 K. So fast a quench leaves more disorder than a real glass has, and the composition may really crystallise or unmix.", "cell": "Number 5 of 6. One cell's values scatter about the glass's.", "atoms_in_the_cell": {"Ni": 46, "Zr": 54}, "structure": {"method": "A learned potential's quench, relaxed in r²SCAN by VASP.", "cubic_cell_side_angstrom": 11.94, "positions_angstrom": {"Ni": [[3.34, 10.83, 6.63], [1.12, 5.01, 9.75], [10.85, 6.06, 1.41], [5.38, 2.63, 7.8], [3.49, 11.58, 9.18], [5.73, 7.29, 10.34], [10.52, 2.72, 3.9], [9.73, 8.27, 10.03], [2.23, 1.84, 0.31], [3.55, 8.67, 2.82], [8.59, 11.69, 7.52], [8.61, 6.82, 7.68], [10.31, 2.46, 1.5], [11.9, 10.78, 2.49], [11.1, 6.19, 10.9], [10.9, 11.47, 6.57], [4.96, 5.37, 4.63], [10.98, 10.34, 10.49], [0.09, 6.38, 5.58], [1.94, 6.73, 7.53], [8.25, 2.85, 4.75], [2.25, 5.75, 5.08], [7.38, 0.31, 4.78], [0.48, 2.46, 5.14], [3.4, 3.79, 9.03], [9.0, 4.51, 8.14], [1.43, 9.1, 0.9], [8.44, 6.46, 1.28], [3.71, 11.78, 11.85], [3.36, 0.64, 4.34], [5.04, 3.87, 2.36], [0.42, 1.51, 7.46], [10.04, 7.8, 5.95], [5.67, 9.17, 6.4], [7.3, 1.67, 6.67], [6.14, 3.26, 0.12], [2.44, 9.89, 4.63], [2.24, 3.75, 1.92], [9.27, 1.74, 11.23], [2.81, 9.62, 10.65], [9.54, 9.72, 2.59], [5.13, 10.38, 1.45], [11.66, 1.61, 11.57], [10.93, 9.75, 4.61], [9.54, 4.52, 2.78], [5.47, 6.8, 7.83]], "Zr": [[1.56, 2.22, 9.77], [10.64, 0.6, 9.28], [8.58, 6.2, 10.23], [8.79, 4.08, 0.22], [4.16, 8.23, 0.37], [5.9, 11.59, 7.6], [3.13, 1.54, 7.07], [7.59, 8.65, 0.16], [9.5, 7.33, 3.46], [7.17, 5.0, 3.45], [3.79, 8.95, 8.28], [7.02, 7.11, 5.72], [5.07, 10.77, 4.42], [7.76, 2.14, 2.4], [3.25, 6.38, 9.69], [9.97, 2.08, 6.6], [0.26, 3.94, 0.23], [2.82, 3.22, 4.32], [7.78, 2.12, 9.13], [9.95, 0.17, 4.0], [7.08, 8.66, 8.62], [3.56, 4.17, 11.8], [4.39, 1.52, 1.81], [7.38, 10.95, 2.34], [10.78, 8.58, 0.57], [1.22, 11.09, 8.3], [6.89, 0.84, 11.91], [5.42, 10.39, 10.63], [3.75, 7.76, 5.36], [0.21, 4.87, 3.32], [7.06, 4.27, 6.67], [1.0, 4.13, 7.03], [6.09, 5.84, 0.57], [0.79, 8.74, 6.41], [0.75, 8.38, 9.84], [5.95, 4.7, 9.58], [5.58, 2.24, 4.82], [1.12, 11.38, 11.52], [11.16, 6.4, 8.21], [3.45, 5.99, 2.7], [0.62, 1.56, 2.4], [0.83, 8.17, 3.33], [8.16, 9.91, 5.42], [10.69, 3.61, 9.53], [1.4, 6.63, 0.51], [6.19, 8.09, 2.97], [9.79, 5.09, 5.59], [0.97, 11.89, 5.17], [4.05, 4.85, 6.87], [2.6, 10.96, 2.28], [8.38, 10.88, 10.06], [10.05, 11.77, 0.85], [4.61, 1.68, 10.15], [10.17, 9.48, 7.89]]}}, "density": {"method": "The volume that VASP's r²SCAN gave after the learned potential's quench.", "known_error": "Against 31 measured amorphous metals it was 3% high on average, and its root-mean-square error in a change was 9%.", "g_per_cm3": 7.44}, "resistivity": {"method": "Calculated by the Kubo–Greenwood formula, in r²SCAN without spin, by our plane-wave PAW DFT code, at 500 eV on a shifted 3×3×3 mesh. The formula's delta function is broadened to a half-width of 0.1 eV at 1/e of its height. The conductivity is averaged over the axes. The structure is VASP's relaxed one, with no thermal motion, so the temperature enters only by the Fermi function. Spin–orbit coupling, localisation beyond the cell, and a real sample's impurities, voids and surfaces are left out.", "known_error": "It narrowly missed our bar on 93 measured amorphous metals with under 40% of Mn, Fe and Co. It was about 10% low on average, and the root-mean-square error of the logarithm was 26% (32% among films), against 53% for one constant. By a split made afterwards, the 71 that are based on transition metals give 21% against 28%, with 83% of clearly different pairs in the right order, where our bar is 85%. All ten that measure over 300 µΩ cm came out at 0.4 to 0.7 of that. Only one of the 93 held nitrogen, and none was a boride or phosphide of an early transition metal.", "at_300_k_microohm_cm": 161.0, "at_other_broadenings_microohm_cm": {"0.05 eV": 161.0, "0.2 eV": 156.0, "0.4 eV": 155.0}, "notes_on_the_results": {"cautions": ["Among the checked alloys that were calculated at 100 to 200 µΩ cm, one constant did as well as this method (22%), so a small difference from another such alloy may not be real."]}}, "density_of_states": {"method": "Our sums over the same levels, in r²SCAN without spin, by our plane-wave PAW DFT code, each broadened by exp(−x²/s²) with s = 0.15 eV, and counting both spins.", "known_error": "It wasn't checked against measurements. A measured Sommerfeld coefficient is larger than the bare one, by the electrons' coupling to vibrations and spins.", "at_the_fermi_level_per_ev_and_atom": 0.9}, "run_times": ["r²SCAN ground state and Kubo–Greenwood sums in our DFT code (100 atoms): 307 s on 16 vCPUs (AMD EPYC)."]}